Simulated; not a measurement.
{"formula": "PtCrGeO6", "space_group": "P4_2nm", "property": "Bader charges", "method": {"name": "r²SCAN, with Bader's analysis of the density", "program": "our DFT code", "known_error": "In our tests on over 100 crystals, our DFT code's and VASP's mean charges of an element differed by 0.01 e in the median, and by about 0.3 e at most, in perchlorates, where our DFT code's match a calculation with all the electrons."}, "notes": ["A Bader charge is not an oxidation state: in a salt it's usually smaller, and in an alloy it also counts how the atoms share the space.", "Our own script averages the atoms' charges, and gives any maximum of the density on a bond between two like atoms of a non-metal or metalloid to those atoms.", "The values leave out spin–orbit coupling.", "The remaining notes are on the crystal's structure and ground state.", "r²SCAN can choose the wrong magnetic order, or give one to a crystal that really has none."], "caution": "The crystal's structure or ground state is in some doubt; see the notes after the results.", "structure": {"cell": {"a": 4.453, "c": 8.969}, "sites": [["Pt", "2a", 0, 0, 0], ["Cr", "2a", 0, 0, 0.3334], ["Ge", "2a", 0, 0, 0.6653], ["O", "4c", 0.1867, 0.1867, 0.5019], ["O", "4c", 0.1968, 0.1968, 0.8264], ["O", "4c", 0.1996, 0.1996, 0.1728]], "relaxed_in": "r²SCAN", "starting_structure": "a calculated one from the Alexandria database"}, "values": {"mean_charges_e": {"Pt": 1.78, "Cr": 2.07, "Ge": 2.57, "O": -1.07}, "mean_basin_volumes_Å3": {"Pt": 11.9, "Cr": 6.9, "Ge": 6.1, "O": 10.7}}, "ground_state": {"method": "r²SCAN", "program": "our DFT code", "energy_above_hull_meV_per_atom": 14, "magnetic_order": "ferromagnetic"}, "notes_on_the_results": {"notes": ["The remaining notes are on the crystal's structure and ground state.", "Without a U, the gap in r²SCAN of a compound with moments on an open d shell can be several times too narrow."]}, "run_times": {"this_property": ["Our DFT code, r²SCAN single point with Bader charges (18 atoms, 216 k-points, spin-polarised): 67 s on 4 vCPUs (AMD EPYC)."]}}